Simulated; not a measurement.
{"step": "MoO2(acac)2* → MoO2(CH3C(O)CHC(CH2)O)(acac)* + H*", "covered_by": "H*, 13 in the cell, or 7.8 a nm²", "abbreviations": {"acac": "acetylacetonate, C5H7O2"}, "face": "Mo(321)", "about": "Part of a network of reactions for the thermal atomic layer deposition of Mo on itself. The slab was cut from the crystal at rev-vdW-DF2's lattice (a = 3.149 Å), and is 8.2 Å thick, with its lowest 45% of atoms held. It has narrow (110) terraces, between close-packed steps. In rev-vdW-DF2's tests of this slab with Cl, CO and an adatom, a finer k-mesh than the energies' moved an energy of adsorption by up to 0.02 eV (0.9%), a wider cell (where the site was the same) by 0.010 eV (0.5%), and more held layers by 0.007 eV (0.4%), where the percentages are of those energies' mean size.", "method": "Plane-wave PAW DFT in our DFT code. rev-vdW-DF2 made the structures and vibrations, from starts that learned potentials proposed, and r²SCAN+rVV10, optB88-vdW and RPBE are single points on those structures. optB88-vdW is close kin to rev-vdW-DF2, so their agreement shows little. RPBE has no dispersion, so it binds large fragments too weakly, to the slab and to each other. A star marks what is adsorbed. Energies are electronic, with no zero-point energy unless they say so. PET-MAD ran with D3 dispersion. The slab is Mo99, with its lowest 45 atoms held, in a cell of 1.67 nm² by 27.5 Å, with a dipole correction. Its k-mesh is 2×2 shifted for structures and 2×2 shifted for energies, which are extrapolated from a Gaussian smearing of 0.2 eV. Each energy had a search for lower electronic states. rev-vdW-DF2's also tested for a magnet, and the other methods have spin only where it found one. In a bond or a structure the slab's atoms are marked (s) and the layer's (l), and z is from the slab's highest atom under the layer alone. Atoms count as bonded within 1.22 times the sum of their covalent radii plus 0.1 Å, and hollows of different stacking aren't told apart. Wavenumbers are with the slab held still, so by the reduced mass the stretch of a bond to one of its atoms is too low, by up to about half where that atom is much the lighter. The layer is held still too, so the stretch of a heavy atom's bond to one of its light atoms can be several times too low. The layer's copies are spectators, and whatever the equation names is added to them. Every structure has that same count, which stay whole on the slab but are arranged anew, and its energy is taken against the layer alone, as its own search arranged it, which needn't be the lowest way. What is added can squeeze the spectators into the rest of a small cell, which can cost more than on a wide face at this coverage. Only a metal atom that is added, bare or in a complex, may bond to spectators, and not if one of its ligands is their like. Any other bond to one counts as another species, and so as another step. Whether such a layer would form, or last at a process's temperature, isn't tested here. Each reactant and product is at its lowest found, in a cell of its own with the whole layer. But MoO2(acac)2* was sought by landing the free molecule, so a lower form may lie behind a barrier. A path may pass through such a form, and the values still count from the given one.", "the_layer_alone_in_rev-vdW-DF2": {"copies_by_their_bonds": {"H to 2 Mo": 9, "H to 3 Mo": 4}}, "search": "The learned potential PET-MAD began 18 scans and 40 guesses with the bonds half made, tried tops in 64 further arrangements of the spectators, and refined the lowest. A further search put DFT's top on the clean face among the spectators. Another search began from a low pose of MoO2(acac)2* that DFT had relaxed, and DFT also tried pulling that apart. DFT tried only the lowest few paths, and a lower one may exist. Moves between sites, of the spectators too, are taken to be faster than the step.", "known_errors": ["Against 15 barriers of small molecules on Ru, Rh, Ir and NiAl, derived from measurements (three are those of functionals that match molecular beams, one of them RPBE), the mean absolute error was 0.41 eV (46% of the mean size) in rev-vdW-DF2, 0.50 (55%) in r²SCAN+rVV10, 0.35 (39%) in optB88-vdW and 0.16 (18%) in RPBE. On average rev-vdW-DF2 put the 7 from the gas 0.56 eV (77%) too low, the 5 splittings on the surface 0.29 eV (31%) too low and the 3 recombinations 0.28 eV (22%) too high. In rev-vdW-DF2, 29 differences between them of over 0.2 eV (0.87 on average) were 58% off, and 86% had the right sign. So rev-vdW-DF2 missed our pass mark (0.2 eV and 25%, with differences under 50% off and 85% right in sign). RPBE met it. Trends between faces are barely tested. No measured case had a halogen, a precursor or a large ligand, or was on Mo or a silicide.", "In all 26 whole reactions that were checked against tabulated enthalpies (of metal halides, carbonyls and RuO₄), all four methods put the way from the gaseous precursor to the film too far uphill, by a mean 1.6 to 1.9 eV a molecule (47% to 57% of the mean size). Their spread doesn't show this error, and how it's shared among the steps is unknown.", "That check is of clean faces. Among spectators only two values were checked, water's binding among O on Ru and CO's barrier to burning among O on Rh (with 0.44 of a layer, against the measured 0.5), and the mean absolute error was 0.18 eV (20% of the mean size) in rev-vdW-DF2, 0.33 (37%) in r²SCAN+rVV10, 0.18 (21%) in optB88-vdW and 0.27 (30%) in RPBE. These are too few for a pass.", "A lower arrangement may exist. A fragment that is no step's reactant has seldom had such a start.", "Of 161 random states and tops on covered faces, a search twice as long from another seed found one lower by over 0.1 eV for 29 (18%), by 1.12 eV at most, and only a higher one for 25. It found one for 1 of the 2 that had none.", "In 14 random cases with no spin in the narrower cells, VASP's r²SCAN+rVV10 gave the saddles' heights over their two ends within 0.008 eV of this program's on average (1.0% of their mean size), and 0.04 eV at worst."], "outcome": "The top is a saddle that was converged on DFT's forces, with a negative curvature along its mode. DFT relaxations from its two sides gave the structures before and after it. Those could stop at 0.05 eV/Å, so either may be a shelf and no true minimum.", "top_above_the_reactants_eV": {"covered": {"rev-vdW-DF2": 0.88, "r²SCAN+rVV10": 0.92, "optB88-vdW": 0.94, "RPBE": 0.92, "range": "0.06 eV, 7% of their mean size (0.06 eV without RPBE)"}, "clean": {"rev-vdW-DF2": 0.59, "r²SCAN+rVV10": 0.5, "optB88-vdW": 0.62, "RPBE": 0.42}}, "top_above_the_free_molecule_eV": {"covered": {"rev-vdW-DF2": -5.52, "r²SCAN+rVV10": -6.23, "optB88-vdW": -5.12, "RPBE": -1.47, "range": "4.76 eV, 104% of their mean size (1.11 eV without RPBE)", "signs": "agree"}, "clean": {"rev-vdW-DF2": -6.58, "r²SCAN+rVV10": -7.5, "optB88-vdW": -6.35, "RPBE": -3.12}}, "rise_of_the_top_from_the_clean_face_eV": {"rev-vdW-DF2": 1.06, "r²SCAN+rVV10": 1.27, "optB88-vdW": 1.23, "RPBE": 1.65, "range": "0.59 eV, 45% of their mean size (0.21 eV without RPBE)", "signs": "agree"}, "entrance": "PET-MAD pressed the molecule through the layer onto the slab and lifted it off in several ways, and DFT relaxed only the highest point of the lowest one or two, with the height of its centre held and springs that keep its bonds from stretching far, which can raise it. A point whose layer then moved by over 0.8 Å is passed over, so the easiest way in may be lower. It lay 2.8 Å from the slab, and at -0.93 eV against the free molecule in rev-vdW-DF2. So no clear barrier over the gas was seen, but the potential may hide one further in. In rev-vdW-DF2 it takes 0.8 eV/Å to hold it there, so it's on a steep slope, and the top lies elsewhere.", "rates": {"about": "By transition-state theory, at kT/h over the highest in free energy of the top and the two sides, with no tunnelling, diffusion or count of equivalent paths. Where two fragments meet, a constant is per site, and is to be multiplied by both coverages. The adsorbate's atoms vibrate harmonically on a rigid slab, with imaginary modes and those under 50 cm⁻¹ raised to that, which understates the entropy of what is loosely bound. They leave out the layer's own vibrations and the entropy of its arrangements. The products apart have no energy here, so no rise to them is counted.", "°C": [200, 300, 400], "forward": {"rev-vdW-DF2_zero_point_change_to_the_top_eV": -0.13, "rev-vdW-DF2_prefactor_over_the_top_at_300_°C_per_s": "7.3e+12", "log10_rate_constant_per_s": {"rev-vdW-DF2": [4.9, 6.3, 7.3], "r²SCAN+rVV10": [4.3, 5.9, 6.9], "optB88-vdW": [4.1, 5.7, 6.8], "RPBE": [4.4, 5.9, 7.0], "range": [0.8, 0.6, 0.5], "range_without_RPBE": [0.8, 0.6, 0.5]}}, "from_the_gas": {"about": "Of an ideal gas that is trapped at every collision, and then either leaves or takes this step, on 15 sites a nm². It assumes a free way to where the path begins, which may be a ready hole in the layer, so the real chance may be orders of magnitude lower.", "collisions_per_site_and_s_at_10_Pa": [4500.0, 4100.0, 3700.0], "log10_chance_per_collision_if_the_way_in_is_free": {"rev-vdW-DF2": [0.0, 0.0, 0.0], "r²SCAN+rVV10": [0.0, 0.0, 0.0], "optB88-vdW": [0.0, 0.0, 0.0], "RPBE": [0.0, 0.0, 0.0], "range": [0.0, 0.0, 0.0], "range_without_RPBE": [0.0, 0.0, 0.0]}}}, "in_rev-vdW-DF2": {"apart": {"MoO2(acac)2*": "Mo to 6 Mo; O to 2 Mo (×3); C to 1 Mo; C to 3 Mo; H to 1 Mo; C to 2 Mo; O to 3 Mo", "H*": "H to 2 Mo"}, "along_the_path": {"before": {"eV_against_the_top_on_the_structures_mesh": -0.24, "parting_C25–H27_Å": 1.13, "bonded": "Mo to 6 Mo; O to 2 Mo (×3); C to 1 Mo (×2); O to 1 Mo (×2); C to 2 Mo (×2); H to 1 Mo"}, "top": {"eV_against_the_top_on_the_structures_mesh": 0.0, "parting_C25–H27_Å": 1.47, "bonded": "Mo to 6 Mo; O to 2 Mo (×3); C to 1 Mo (×3); O to 1 Mo (×2); C to 2 Mo; H to 1 Mo (×2)"}, "after": {"eV_against_the_top_on_the_structures_mesh": -0.88, "parting_C25–H27_Å": 2.31, "bonded": "Mo to 6 Mo; O to 2 Mo (×2); C to 1 Mo (×3); O to 1 Mo (×2); C to 2 Mo; H to 1 Mo; H to 3 Mo; O to 3 Mo"}}, "at_the_top": {"bonds_to_the_slab_Å": {"Mo1–Mo(s)": [2.61, 2.68, 2.83, 3.09, 3.12, 3.25], "O15–Mo(s)": [2.1, 2.2], "C20–Mo(s)": [2.19], "O21–Mo(s)": [2.27], "C22–Mo(s)": [2.33, 2.35], "H23–Mo(s)": [2.08], "C24–Mo(s)": [2.51], "C25–Mo(s)": [2.35], "H27–Mo(s)": [1.81], "O29–Mo(s)": [2.12], "O30–Mo(s)": [1.96, 2.03], "O31–Mo(s)": [2.01, 2.11]}, "own_bonds_Å": {"C2–C6": 1.51, "Mo1–O7": 2.18, "C6–O7": 1.26, "C6–C8": 1.43, "C8–C10": 1.38, "C10–C11": 1.49, "C10–O15": 1.33, "C16–C20": 1.51, "Mo1–O21": 2.02, "C20–O21": 1.38, "C20–C22": 1.51, "C22–C24": 1.5, "C24–C25": 1.46, "Mo1–O29": 2.16, "C24–O29": 1.38, "Mo1–O30": 2.06, "Mo1–O31": 2.17}, "bader_charge_e": -3.2, "bader_charges_e": {"Mo1": 1.42, "C2": 0.01, "C6": 0.85, "O7": -1.13, "C8": -0.02, "C10": 0.63, "C11": 0.01, "O15": -1.16, "C16": 0.03, "C20": 0.33, "O21": -1.07, "C22": -0.34, "C24": 0.37, "C25": -0.15, "O29": -1.08, "O30": -1.01, "O31": -1.08}, "work_function_eV": {"the_layer_alone": 5.14, "with_it": 3.89}, "wavenumbers_cm-1": "903i 33 61 69 81 96 107 114 135 138 147 172 187 196 207 215 227 240 253 261 269 271 283 284 326 355 364 376 407 415 454 458 483 487 496 508 524 542 551 573 596 611 638 647 779 798 828 857 905 923 937 977 996 1001 1001 1010 1012 1040 1092 1121 1157 1171 1177 1214 1226 1262 1335 1344 1345 1348 1386 1405 1410 1413 1425 1427 1430 1481 1563 1692 2578 2901 2912 2943 2963 2967 2998 3010 3043 3046 3047 3051 3101", "to_the_nearest_spectators_Å": ["H23–H(l) 2.16", "H27–H(l) 2.28", "H19–H(l) 2.33"], "structure_Å": "Mo1 0.00 0.00 0.91; C2 0.55 0.10 5.18; H3 0.13 1.11 5.28; H4 -0.30 -0.60 5.12; H5 1.16 -0.14 6.05; C6 1.31 0.02 3.88; O7 0.75 0.55 2.88; C8 2.59 -0.63 3.90; H9 2.88 -1.04 4.86; C10 3.55 -0.72 2.92; C11 4.89 -1.32 3.20; H12 5.68 -0.56 3.05; H13 4.96 -1.72 4.22; H14 5.09 -2.13 2.47; O15 3.37 -0.29 1.67; C16 -3.51 1.33 2.81; H17 -3.29 2.39 3.02; H18 -3.10 0.72 3.63; H19 -4.60 1.19 2.77; C20 -2.85 0.89 1.53; O21 -1.51 1.22 1.48; C22 -3.26 -0.40 0.86; H23 -4.36 -0.49 1.12; C24 -2.60 -1.70 1.22; C25 -3.38 -2.72 1.92; H26 -4.38 -2.40 2.24; H27 -4.12 -3.67 1.08; H28 -2.83 -3.22 2.73; O29 -1.30 -1.56 1.64; O30 1.06 -1.70 1.43; O31 1.28 1.66 0.35; Mo(s) 2.02 0.90 -1.47; Mo(s) -0.39 -0.46 -1.63; Mo(s) -2.44 1.24 -0.59; Mo(s) -0.10 2.59 -0.77; Mo(s) -0.22 -2.55 0.10; Mo(s) 2.35 -1.29 0.01; Mo(s) 4.62 0.14 0.04; Mo(s) -4.84 -0.07 -0.85; Mo(s) -2.66 -3.92 0.04; H(l) -5.45 -1.86 -0.14; H(l) -3.21 -5.74 0.74; H(l) -5.77 2.51 1.25"}}, "notes": ["Past the top further bonds part, to give MoO(CH3C(O)CHC(CH2)O)(acac)* + H* + O*, so the path doesn't end at the equation's products."], "doubts": ["Some of these results are doubtful; see the notes after them."], "notes_on_the_results": {"doubts": ["In rev-vdW-DF2 1 of 5 starts of MoO2(acac)2* on the clean face didn't stay as they were. The lowest of those became MoO(acac)2* + O*, 1.25 eV above the given state, which may be short-lived."]}, "run_times": ["a search for a fragment's layers with the learned potential PET-MAD (139 atoms): 1,909 s on 16 vCPUs (AMD EPYC).", "anneals by molecular dynamics, and relaxations with a learned potential, and not DFT (112 atoms): 108 s on one shared H100.", "relaxations with a learned potential, and not DFT (112 atoms): 1 s on one shared H100.", "rev-vdW-DF2 relaxation of a slab in our DFT code, 4 runs (112 atoms): 96 to 201 s each on 16 vCPUs (Intel Xeon).", "rev-vdW-DF2 single point on a slab in our DFT code, with a search for lower electronic states, 4 runs (112 to 143 atoms): 76 to 1,508 s each on 16 vCPUs (AMD EPYC, Intel Xeon).", "a search for a fragment's poses with the learned potential PET-MAD (130 atoms): 2,681 s on 16 vCPUs (Intel Xeon).", "a search for a step's saddles with the learned potential PET-MAD, 4 runs (130 to 143 atoms): 817 to 3,522 s each on 16 vCPUs (AMD EPYC, Intel Xeon).", "a search for a fragment's poses among spectators with the learned potential PET-MAD (143 atoms): 3,195 s on 16 vCPUs (Intel Xeon).", "rev-vdW-DF2 search for a saddle and its ends in our DFT code, with the learned potential PET-MAD choosing the steps, 3 runs (143 atoms): 2,089 to 4,503 s each on 16 vCPUs (AMD EPYC, Intel Xeon).", "r²SCAN+rVV10 single point on a slab in our DFT code, with a search for lower electronic states, 2 runs (112 to 143 atoms): 555 to 1,563 s each on 16 vCPUs (Intel Xeon).", "optB88-vdW single point on a slab in our DFT code, with a search for lower electronic states, 2 runs (112 to 143 atoms): 76 to 151 s each on 16 vCPUs (AMD EPYC, Intel Xeon).", "RPBE single point on a slab in our DFT code, with a search for lower electronic states, 2 runs (112 to 143 atoms): 54 to 125 s each on 16 vCPUs (AMD EPYC, Intel Xeon).", "rev-vdW-DF2 force constants of an adsorbate by finite differences in our DFT code, 6 runs (143 atoms): 1,198 to 2,437 s each on 16 vCPUs (AMD EPYC, Intel Xeon)."]}